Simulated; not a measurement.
{"formula": "V5Ge3", "space_group": "I4/mcm", "property": "relaxed structure and ground state", "method": {"name": "MS2", "program": "VASP 6.6.1", "in_general": "The crystal is relaxed with density functional theory in VASP, a plane-wave PAW code, using MS2, a meta-GGA functional, with spin. DFT starts from a learned potential's guess (PET-MAD or PET-OMat) where that lies near the starting structure, and from the starting structure too where the guess goes far. A few collinear magnetic orders are tried wherever a moment survives, and the relaxation keeps the starting symmetry unless such an order lowers it. All this is at 0 K, for perfectly ordered crystals, without zero-point energy, spin–orbit coupling, a Hubbard U or long-range dispersion forces. VASP gives the energies, forces and stresses, and our own optimiser moves the atoms and the cell, with the stress corrected for the finite cutoff. In our tests, runs on one structure settled in states up to 0.17 eV per atom apart, and volumes were up to 8% too small.", "caveats": ["In our tests on magnetic metals, MS2's runs in VASP on one structure settled in states up to 0.17 eV per atom apart."]}, "structure": {"cell": {"a": 9.524, "c": 4.784}, "sites": [["V", "4b", 0, 0.5, 0.25], ["V", "16k", 0.0765, 0.2271, 0], ["Ge", "4a", 0, 0, 0.25], ["Ge", "8h", 0.1652, 0.6652, 0]], "relaxed_in": "MS2", "starting_structure": "a calculated one from the Materials Project", "before_relaxation": {"space_group": "I4/mcm", "cell": {"a": 9.576, "c": 4.853}, "sites": [["V", "4b", 0, 0.5, 0.25], ["V", "16k", 0.0749, 0.2286, 0], ["Ge", "4a", 0, 0, 0.25], ["Ge", "8h", 0.1664, 0.6664, 0]]}}, "values": {"volume_Å3_per_atom": 13.56, "density_g_per_cm3": 7.23, "formation_energy_eV_per_atom": -0.459, "band_gap_eV": 0.0, "magnetic_order": "antiferromagnetic", "net_spin_moment_μB_per_formula_unit": 0.0, "largest_atomic_spin_moment_μB": 0.53}, "notes_on_the_results": {"notes": ["Relaxed V₅Ge₃: space group I4/mcm, 16 atoms in the primitive cell, 13.56 Å³ per atom, 7.23 g/cm³", "Neighbours: V1 has 10 V (2 at 2.39 and 8 at 2.95 Å) and 4 Ge at 2.53 Å. V2 has 6 Ge at 2.52 to 2.74 Å and 9 V at 2.65 to 3.23 Å. Ge1 has 2 Ge at 2.39 Å and 8 V at 2.58 Å. Ge2 has 10 V (2 at 2.52, 4 at 2.53 and 4 at 2.74 Å).", "Formation energy: −0.459 eV per atom, from bcc V (space group Im-3m) and Ge (space group Fd-3m).", "Magnetism: antiferromagnetic, with no net moment. Spins are opposed in all of the V2–V2 pairs at 2.65 Å and in all at 2.80 Å. The moments within atomic spheres, whose radii are about 0.4 of each atom's shortest bond and so grow with it, are V2 ±0.53 μB. DFT often gives a metal weak moments that the real one lacks, so these may not be real.", "This is the lowest state found from ten collinear starts. On the structure relaxed from parallel spins, rougher runs with fewer k-points give the states these energies in meV per magnetic atom, by the share of V2–V2 pairs that are opposed: this order (all at 2.65 Å), −3.5; no moments, 0. With each relaxed and with the full k-points, this state lies 4.2 meV per magnetic atom below the state without moments. The atoms that count as magnetic here are 4/5 of the V.", "Band gap (MS2): none, so it is a metal. The density of states at the Fermi level, averaged over about 0.1 eV, is 0.52 per eV per atom."]}, "run_times": {"this_calculation": ["VASP, MS2 single point, 3 runs (16 atoms, light settings): from 8.1 min (24 k-points, spin-polarised) to 11 min (160 k-points) on 4 vCPUs (AMD EPYC), summing to 30 min.", "VASP, MS2 single point, 10 runs: from 7.4 min (16 atoms, 160 k-points, spin-polarised, light settings) to 3.5 h (16 atoms, 320 k-points, spin-polarised) on 16 vCPUs, summing to 6.3 h.", "The learned potential PET-OMat, finite-difference Hessian to precondition DFT's relaxation, 3 runs (16 atoms): 8 to 11 s each on 4 vCPUs, summing to 28 s.", "VASP, MS2 relaxation, 2 runs (16 atoms, 4 steps): 21 min (96 k-points) and 26 min (160 k-points) on 16 vCPUs (AMD EPYC).", "VASP, MS2 relaxation (16 atoms, 160 k-points, spin-polarised, 4 steps): 64 min on 32 vCPUs (AMD EPYC).", "VASP, MS2 single point with band energies (16 atoms, 320 k-points, bands at 101 k-points, spin-polarised): 1.8 h on 32 vCPUs (AMD EPYC).", "Together these used 206 vCPU-hours."]}}